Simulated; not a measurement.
{"material": "amorphous Nb₀.₆Ba₀.₄O₁.₃₈N₀.₃₅ on InGaSb₂", "family": "amorphous insulators on silicon, germanium and other cubic channels", "design": {"channel": "InGaSb2", "host": "Nb", "guest": "Ba", "share": 0.4, "nitrogen": 0.2}, "what": "one periodic stack of amorphous Nb₀.₆Ba₀.₄O₁.₃₈N₀.₃₅ and InGaSb₂(001), with two interfaces", "formula": "Ba23Ga24In24Nb35N23O88Sb40", "method": "A stack is periodic, with two abrupt interfaces on InGaSb₂(001), and has no native oxide, interlayer, hydrogen or fixed charge. Both of the channel's faces end in Ga and In. The insulator has just enough extra anions to take the electrons of the faces' cut bonds. The channel is an unstrained, ordered cell of eight atoms, and not a random alloy. The insulator was melted and quenched between the faces by the learned potential PET-MAD, with every mass set to 25 u, under restraints that keep the channel whole, its back bonds free of anions, the anions apart and the film unpolarised. Then r²SCAN relaxed it for up to about eight steps at one k-point, with the channel's inner planes held, and lined up the two sides by the potentials at their atoms. The insulator's edges are medians over 6 cells of the glass alone, which PET-MAD quenched and r²SCAN relaxed. They are from PBE0 with 1/ε∞ of exact exchange, in one snapshot of PET-MAD's zero-point and 300 K vibrations. The channel's edges are HSE06's at r²SCAN's lattice, with the valence edge raised as spin–orbit coupling raises r²SCAN's. The code is our DFT code, but for the channel's lattice and spin–orbit shift and the glass's ε∞, which are VASP's.", "check_against_measurements": {"summary": "This method failed its check, against internal photoemission from one group on 12 channels and photoemission from seven groups on silicon. Between channels, a change in the insulator's conduction edge over the channel's valence edge was 0.68 eV off (root mean square), where 0.5 was allowed and predicting no change gives 0.70. A change of insulator was 0.69 eV off for electrons, against 0.64, and 0.87 for holes, against 0.92. Without silica, both were about twice as far off as predicting no change. Against internal photoemission, the conduction edges of insulators other than silica lay 0.5 eV too low on silicon, on average, and 0.5 eV too high on germanium. Barriers for holes were 0.7 eV too high on average, and Al₂O₃'s and HfO₂'s on silicon 0.9 to 2.3 eV too high. Nine of the alloy channels weren't compared, SiGe among them. The channel's gap, which the barrier for electrons subtracts, is unchecked, as are the density, the permittivity and the bonds.", "properties": {}}, "caveats": ["The potential feels no long-range field, and it sets where the ions near the interface end up, and so the interface's dipole. Melting eight pairs again in r²SCAN moved their mean barriers by up to 0.7 eV, and the standard errors leave that out.", "A stack has a gap if r²SCAN gives it over 0.3 eV at its one k-point. The others are averaged in, and the mean is unsound if they are the majority.", "By our own rule, a cell is partly crystallised if its cations' strongest Bragg peak is over half a perfect crystal's. Glassy ones have 0.15 to 0.4 of it, and some lie between.", "The hybrid's gaps of these glasses can miss those of real films by about 2 eV either way. Silica's is 9.9 eV against a measured 8.9 (Afanas'ev and Stesmans, 2000)."], "caution": "Some of these results are doubtful; see the notes after them.", "this_stack": {"electron_barrier_ev": 1.281, "hole_barrier_ev": 3.258, "r2scan_gap_at_one_k_point_ev": 0.081}, "mean_of_all_stacks": {"electron_barrier_ev": 1.633, "hole_barrier_ev": 2.907, "percent_with_a_gap": 90.0}, "partly_crystallised": false, "strongest_bragg_peak_of_the_cations": 0.136, "mean_atom_of_the_channel_faces": {"bonds_to_insulator_anions": 1.875, "bonds_to_insulator_cations": 0.0, "bonds_along_the_face": 0.0, "share_with_under_four_bonds": 0.125}, "largest_force_left_ev_angstrom": 0.182, "quench_ps": 13.8, "structure_from_learned_potential": {"lattice_angstrom": [[12.697, 0.0, 0.0], [0.0, 12.697, 0.0], [0.0, 0.0, 37.668]], "sites_fractional": [["Ga", 0.997, 0.9472, 0.4261], ["In", 0.2812, 0.2858, 0.4184], ["Ga", 0.0354, 0.5549, 0.4127], ["In", 0.2336, 0.716, 0.4188], ["Ga", 0.547, 0.0248, 0.431], ["In", 0.7218, 0.2422, 0.4153], ["Ga", 0.4725, 0.479, 0.416], ["In", 0.7917, 0.8006, 0.4321], ["Sb", 0.1106, 0.38, 0.3828], ["Sb", 0.3974, 0.1267, 0.3829], ["Sb", 0.1262, 0.8715, 0.3774], ["Sb", 0.3764, 0.6172, 0.3742], ["Sb", 0.6102, 0.3815, 0.3746], ["Sb", 0.8964, 0.1275, 0.3858], ["Sb", 0.6243, 0.8758, 0.3874], ["Sb", 0.8766, 0.644, 0.3801], ["Ga", 0.9924, 0.2477, 0.3384], ["In", 0.2595, 0.0114, 0.3379], ["Ga", 0.0005, 0.7514, 0.3355], ["In", 0.2412, 0.4916, 0.335], ["Ga", 0.4978, 0.2481, 0.3358], ["In", 0.7566, 0.0059, 0.3412], ["Ga", 0.5028, 0.7528, 0.3389], ["In", 0.7552, 0.5056, 0.3368], ["Sb", 0.1164, 0.125, 0.295], ["Sb", 0.3836, 0.375, 0.295], ["Sb", 0.1164, 0.625, 0.295], ["Sb", 0.3836, 0.875, 0.295], ["Sb", 0.6164, 0.125, 0.295], ["Sb", 0.8836, 0.375, 0.295], ["Sb", 0.6164, 0.625, 0.295], ["Sb", 0.8836, 0.875, 0.295], ["Ga", 0.0, 0.0, 0.2528], ["In", 0.25, 0.25, 0.2528], ["Ga", 0.0, 0.5, 0.2528], ["In", 0.25, 0.75, 0.2528], ["Ga", 0.5, 0.0, 0.2528], ["In", 0.75, 0.25, 0.2528], ["Ga", 0.5, 0.5, 0.2528], ["In", 0.75, 0.75, 0.2528], ["Sb", 0.1164, 0.375, 0.2107], ["Sb", 0.3836, 0.125, 0.2107], ["Sb", 0.1164, 0.875, 0.2107], ["Sb", 0.3836, 0.625, 0.2107], ["Sb", 0.6164, 0.375, 0.2107], ["Sb", 0.8836, 0.125, 0.2107], ["Sb", 0.6164, 0.875, 0.2107], ["Sb", 0.8836, 0.625, 0.2107], ["Ga", 0.0, 0.25, 0.1685], ["In", 0.25, 0.0, 0.1685], ["Ga", 0.0, 0.75, 0.1685], ["In", 0.25, 0.5, 0.1685], ["Ga", 0.5, 0.25, 0.1685], ["In", 0.75, 0.0, 0.1685], ["Ga", 0.5, 0.75, 0.1685], ["In", 0.75, 0.5, 0.1685], ["Sb", 0.1164, 0.125, 0.1264], ["Sb", 0.3836, 0.375, 0.1264], ["Sb", 0.1164, 0.625, 0.1264], ["Sb", 0.3836, 0.875, 0.1264], ["Sb", 0.6164, 0.125, 0.1264], ["Sb", 0.8836, 0.375, 0.1264], ["Sb", 0.6164, 0.625, 0.1264], ["Sb", 0.8836, 0.875, 0.1264], ["Ga", 0.0011, 0.9943, 0.0835], ["In", 0.2505, 0.2503, 0.0857], ["Ga", 0.0012, 0.4991, 0.0869], ["In", 0.25, 0.7512, 0.0798], ["Ga", 0.5013, 0.9976, 0.0881], ["In", 0.7467, 0.2522, 0.0817], ["Ga", 0.4997, 0.5001, 0.0811], ["In", 0.7519, 0.7481, 0.0836], ["Sb", 0.1175, 0.3793, 0.0443], ["Sb", 0.3838, 0.1168, 0.0482], ["Sb", 0.0985, 0.864, 0.037], ["Sb", 0.3828, 0.6195, 0.0336], ["Sb", 0.6165, 0.3781, 0.0362], ["Sb", 0.8725, 0.1075, 0.0404], ["Sb", 0.6117, 0.8785, 0.0451], ["Sb", 0.8803, 0.6073, 0.0437], ["Ga", 0.9572, 0.2798, 0.016], ["In", 0.2217, 0.0254, 0.0084], ["Ga", 0.0031, 0.6926, 0.9957], ["In", 0.2167, 0.5095, 0.9926], ["Ga", 0.5171, 0.2138, 0.0061], ["In", 0.713, 0.0066, 0.9955], ["Ga", 0.5218, 0.7494, 0.9984], ["In", 0.7779, 0.4747, 0.9924], ["N", 0.9402, 0.3037, 0.6733], ["Ba", 0.2465, 0.0615, 0.7756], ["Nb", 0.8024, 0.6391, 0.6455], ["Nb", 0.0253, 0.7426, 0.4774], ["O", 0.4813, 0.796, 0.8444], ["O", 0.7769, 0.0419, 0.777], ["Nb", 0.5881, 0.174, 0.9316], ["O", 0.9229, 0.3214, 0.755], ["O", 0.2858, 0.8581, 0.5394], ["Nb", 0.8539, 0.9271, 0.6537], ["O", 0.919, 0.5877, 0.6188], ["O", 0.0722, 0.8853, 0.4655], ["Ba", 0.6871, 0.7674, 0.8338], ["Nb", 0.6054, 0.0373, 0.6545], ["O", 0.8822, 0.3446, 0.9818], ["O", 0.5202, 0.5808, 0.4484], ["O", 0.6933, 0.6485, 0.6895], ["Nb", 0.1333, 0.6532, 0.9212], ["O", 0.7244, 0.3418, 0.4614], ["O", 0.9174, 0.9229, 0.6097], ["O", 0.8193, 0.1278, 0.6061], ["N", 0.6181, 0.1356, 0.9802], ["O", 0.1621, 0.0964, 0.5264], ["Nb", 0.4099, 0.1222, 0.5873], ["N", 0.5721, 0.9881, 0.7559], ["Ba", 0.5462, 0.7662, 0.6457], ["Nb", 0.7838, 0.9874, 0.9057], ["Nb", 0.6648, 0.4713, 0.6887], ["Nb", 0.9391, 0.5918, 0.7509], ["Ba", 0.548, 0.1886, 0.7255], ["O", 0.9074, 0.0692, 0.6675], ["N", 0.8066, 0.4953, 0.6677], ["O", 0.5007, 0.2164, 0.8829], ["O", 0.3513, 0.2332, 0.7541], ["O", 0.6349, 0.1337, 0.4454], ["O", 0.2786, 0.0897, 0.6055], ["Nb", 0.4253, 0.5627, 0.7773], ["N", 0.7067, 0.116, 0.9067], ["O", 0.389, 0.5786, 0.5123], ["O", 0.1965, 0.1711, 0.9804], ["Nb", 0.381, 0.559, 0.6868], ["N", 0.6408, 0.5254, 0.8761], ["O", 0.6852, 0.0513, 0.699], ["N", 0.3627, 0.2738, 0.6801], ["Nb", 0.9865, 0.6291, 0.8433], ["N", 0.0525, 0.9024, 0.6725], ["Nb", 0.4603, 0.9071, 0.7394], ["N", 0.1051, 0.6349, 0.4474], ["Nb", 0.7797, 0.55, 0.8923], ["Nb", 0.371, 0.1726, 0.8674], ["O", 0.341, 0.6142, 0.8106], ["Ba", 0.4797, 0.2291, 0.4847], ["O", 0.0717, 0.4467, 0.6341], ["O", 0.0382, 0.7607, 0.8321], ["O", 0.2357, 0.8378, 0.6141], ["Ba", 0.7121, 0.438, 0.8004], ["O", 0.3876, 0.8663, 0.7791], ["Ba", 0.6804, 0.2556, 0.5849], ["O", 0.6093, 0.3894, 0.6519], ["O", 0.351, 0.427, 0.7592], ["O", 0.9, 0.7404, 0.9647], ["O", 0.3633, 0.6236, 0.736], ["N", 0.7167, 0.9479, 0.6344], ["O", 0.9913, 0.7244, 0.7424], ["O", 0.5328, 0.2331, 0.7909], ["O", 0.4729, 0.8045, 0.9546], ["O", 0.5869, 0.3626, 0.5277], ["O", 0.2412, 0.6407, 0.5763], ["O", 0.2441, 0.3871, 0.9516], ["Nb", 0.7583, 0.7526, 0.9513], ["N", 0.1034, 0.6135, 0.9705], ["Nb", 0.6463, 0.6987, 0.7371], ["Nb", 0.9272, 0.4277, 0.6394], ["Nb", 0.7221, 0.9646, 0.7427], ["O", 0.2719, 0.6127, 0.9129], ["N", 0.633, 0.3188, 0.9274], ["Nb", 0.3087, 0.7712, 0.5776], ["Ba", 0.2455, 0.4331, 0.8788], ["N", 0.4305, 0.2699, 0.6001], ["O", 0.8787, 0.3306, 0.6076], ["O", 0.699, 0.073, 0.5489], ["O", 0.999, 0.5586, 0.7948], ["Ba", 0.195, 0.7456, 0.781], ["O", 0.3034, 0.9707, 0.9644], ["Nb", 0.7168, 0.3955, 0.5076], ["Nb", 0.282, 0.332, 0.719], ["O", 0.8561, 0.7712, 0.6605], ["O", 0.0032, 0.5008, 0.7171], ["O", 0.338, 0.7556, 0.4616], ["Nb", 0.416, 0.3152, 0.7936], ["Nb", 0.7958, 0.9877, 0.5732], ["Ba", 0.0972, 0.977, 0.5751], ["O", 0.7862, 0.5547, 0.9441], ["Nb", 0.0019, 0.8738, 0.721], ["O", 0.6973, 0.6499, 0.6125], ["O", 0.569, 0.6291, 0.7753], ["O", 0.6527, 0.701, 0.9821], ["O", 0.096, 0.9347, 0.7517], ["Ba", 0.1899, 0.5417, 0.5185], ["O", 0.6728, 0.3868, 0.7266], ["Ba", 0.8514, 0.2677, 0.9191], ["Nb", 0.1501, 0.2256, 0.5051], ["O", 0.729, 0.5355, 0.5235], ["Nb", 0.2852, 0.2453, 0.9512], ["N", 0.087, 0.8083, 0.6825], ["O", 0.4176, 0.1046, 0.5394], ["Ba", 0.2585, 0.9791, 0.6637], ["Nb", 0.9246, 0.1829, 0.6363], ["Nb", 0.4044, 0.9249, 0.9344], ["Nb", 0.0053, 0.3449, 0.7185], ["Ba", 0.8392, 0.692, 0.5438], ["O", 0.7236, 0.721, 0.905], ["Ba", 0.1955, 0.3028, 0.6065], ["O", 0.4858, 0.0387, 0.9206], ["O", 0.5459, 0.7332, 0.5074], ["O", 0.8435, 0.4255, 0.8812], ["O", 0.5286, 0.7781, 0.7186], ["N", 0.7476, 0.9068, 0.9499], ["O", 0.3983, 0.0441, 0.8392], ["O", 0.2578, 0.216, 0.4698], ["Nb", 0.3718, 0.8925, 0.8445], ["Nb", 0.5813, 0.3831, 0.8842], ["Ba", 0.2774, 0.968, 0.4821], ["O", 0.8621, 0.9502, 0.4407], ["O", 0.6524, 0.3134, 0.8471], ["Nb", 0.4482, 0.6684, 0.4797], ["O", 0.7434, 0.9373, 0.8616], ["Nb", 0.4644, 0.3196, 0.6459], ["O", 0.1101, 0.7931, 0.9177], ["O", 0.3978, 0.381, 0.441], ["N", 0.328, 0.2699, 0.8317], ["Ba", 0.1364, 0.6451, 0.6375], ["N", 0.0616, 0.5746, 0.8831], ["O", 0.2616, 0.4718, 0.6958], ["N", 0.8817, 0.7329, 0.4732], ["O", 0.8548, 0.9178, 0.7121], ["N", 0.3346, 0.8797, 0.8925], ["O", 0.9081, 0.0023, 0.5431], ["O", 0.0453, 0.6994, 0.5239], ["O", 0.4291, 0.234, 0.9636], ["O", 0.7943, 0.5917, 0.7527], ["O", 0.8006, 0.3059, 0.5321], ["O", 0.5278, 0.5417, 0.7004], ["N", 0.8422, 0.6325, 0.8515], ["Ba", 0.5489, 0.9259, 0.534], ["O", 0.3561, 0.0013, 0.723], ["O", 0.4948, 0.4444, 0.8033], ["O", 0.4547, 0.7563, 0.5844], ["Ba", 0.8452, 0.1254, 0.4915], ["O", 0.2345, 0.8901, 0.8255], ["O", 0.0518, 0.1596, 0.6161], ["Ba", 0.5482, 0.573, 0.5584], ["O", 0.5042, 0.9533, 0.6742], ["O", 0.9205, 0.0333, 0.9033], ["N", 0.2688, 0.1966, 0.9029], ["Ba", 0.4672, 0.6485, 0.897], ["O", 0.4414, 0.4345, 0.8867], ["O", 0.3505, 0.6735, 0.6608], ["N", 0.7156, 0.8088, 0.7568], ["O", 0.1744, 0.3384, 0.5372], ["O", 0.0211, 0.2312, 0.4854], ["Ba", 0.647, 0.1093, 0.8318], ["O", 0.5688, 0.1851, 0.6545], ["O", 0.4126, 0.4627, 0.6454], ["O", 0.4727, 0.0022, 0.4712], ["N", 0.1448, 0.2806, 0.7222], ["O", 0.5182, 0.0358, 0.6058], ["Ba", 0.0822, 0.9243, 0.8741], ["O", 0.7353, 0.8604, 0.5614]]}, "structure_after_r2scan": {"lattice_angstrom": [[12.697, 0.0, 0.0], [0.0, 12.697, 0.0], [0.0, 0.0, 37.668]], "sites_fractional": [["Ga", 0.0015, 0.961, 0.4251], ["In", 0.2868, 0.2867, 0.4181], ["Ga", 0.0412, 0.5644, 0.4138], ["In", 0.2397, 0.7234, 0.4181], ["Ga", 0.552, 0.0358, 0.4309], ["In", 0.7264, 0.249, 0.4152], ["Ga", 0.474, 0.4818, 0.4155], ["In", 0.8004, 0.8079, 0.432], ["Sb", 0.1108, 0.3812, 0.3858], ["Sb", 0.4008, 0.1283, 0.3826], ["Sb", 0.127, 0.8746, 0.3769], ["Sb", 0.38, 0.6207, 0.3735], ["Sb", 0.6134, 0.3849, 0.3739], ["Sb", 0.8989, 0.1339, 0.3849], ["Sb", 0.6241, 0.8774, 0.3909], ["Sb", 0.88, 0.6495, 0.3808], ["Ga", 0.0007, 0.2535, 0.3378], ["In", 0.2619, 0.0128, 0.3374], ["Ga", 0.0029, 0.7526, 0.3353], ["In", 0.241, 0.4919, 0.3364], ["Ga", 0.5, 0.2506, 0.3355], ["In", 0.7554, 0.0035, 0.3428], ["Ga", 0.5105, 0.7593, 0.3387], ["In", 0.7601, 0.5111, 0.3367], ["Sb", 0.1164, 0.125, 0.295], ["Sb", 0.3836, 0.375, 0.295], ["Sb", 0.1164, 0.625, 0.295], ["Sb", 0.3836, 0.875, 0.295], ["Sb", 0.6164, 0.125, 0.295], ["Sb", 0.8836, 0.375, 0.295], ["Sb", 0.6164, 0.625, 0.295], ["Sb", 0.8836, 0.875, 0.295], ["Ga", 0.0, 0.0, 0.2528], ["In", 0.25, 0.25, 0.2528], ["Ga", 0.0, 0.5, 0.2528], ["In", 0.25, 0.75, 0.2528], ["Ga", 0.5, 0.0, 0.2528], ["In", 0.75, 0.25, 0.2528], ["Ga", 0.5, 0.5, 0.2528], ["In", 0.75, 0.75, 0.2528], ["Sb", 0.1164, 0.375, 0.2107], ["Sb", 0.3836, 0.125, 0.2107], ["Sb", 0.1164, 0.875, 0.2107], ["Sb", 0.3836, 0.625, 0.2107], ["Sb", 0.6164, 0.375, 0.2107], ["Sb", 0.8836, 0.125, 0.2107], ["Sb", 0.6164, 0.875, 0.2107], ["Sb", 0.8836, 0.625, 0.2107], ["Ga", 0.0, 0.25, 0.1685], ["In", 0.25, 0.0, 0.1685], ["Ga", 0.0, 0.75, 0.1685], ["In", 0.25, 0.5, 0.1685], ["Ga", 0.5, 0.25, 0.1685], ["In", 0.75, 0.0, 0.1685], ["Ga", 0.5, 0.75, 0.1685], ["In", 0.75, 0.5, 0.1685], ["Sb", 0.1164, 0.125, 0.1264], ["Sb", 0.3836, 0.375, 0.1264], ["Sb", 0.1164, 0.625, 0.1264], ["Sb", 0.3836, 0.875, 0.1264], ["Sb", 0.6164, 0.125, 0.1264], ["Sb", 0.8836, 0.375, 0.1264], ["Sb", 0.6164, 0.625, 0.1264], ["Sb", 0.8836, 0.875, 0.1264], ["Ga", 0.0011, 0.9941, 0.0835], ["In", 0.2524, 0.2487, 0.0856], ["Ga", 0.0017, 0.4988, 0.0865], ["In", 0.2502, 0.7514, 0.0799], ["Ga", 0.5035, 0.9956, 0.0882], ["In", 0.7469, 0.2526, 0.0824], ["Ga", 0.4989, 0.5028, 0.0811], ["In", 0.755, 0.745, 0.0835], ["Sb", 0.1193, 0.3787, 0.0443], ["Sb", 0.386, 0.1138, 0.0478], ["Sb", 0.0992, 0.865, 0.0365], ["Sb", 0.3833, 0.6236, 0.0333], ["Sb", 0.6185, 0.38, 0.0369], ["Sb", 0.8748, 0.1112, 0.0401], ["Sb", 0.6166, 0.8791, 0.0453], ["Sb", 0.8814, 0.6054, 0.0426], ["Ga", 0.9618, 0.2814, 0.0143], ["In", 0.2221, 0.0274, 0.0077], ["Ga", 0.005, 0.6954, 0.995], ["In", 0.2183, 0.5121, 0.9942], ["Ga", 0.5192, 0.2164, 0.0074], ["In", 0.7159, 0.0108, 0.9961], ["Ga", 0.515, 0.7638, 0.9987], ["In", 0.779, 0.4716, 0.9914], ["N", 0.9462, 0.2957, 0.6721], ["Ba", 0.2211, 0.0775, 0.7731], ["Nb", 0.8051, 0.6352, 0.6442], ["Nb", 0.0344, 0.7551, 0.4777], ["O", 0.497, 0.7988, 0.8518], ["O", 0.7809, 0.0331, 0.7777], ["Nb", 0.5931, 0.1817, 0.9321], ["O", 0.9287, 0.2771, 0.753], ["O", 0.2857, 0.8486, 0.5391], ["Nb", 0.8701, 0.9195, 0.6529], ["O", 0.9114, 0.5791, 0.6145], ["O", 0.0791, 0.8971, 0.4642], ["Ba", 0.6987, 0.7607, 0.8348], ["Nb", 0.6124, 0.026, 0.656], ["O", 0.8844, 0.3452, 0.9806], ["O", 0.5216, 0.5805, 0.449], ["O", 0.7038, 0.6449, 0.6917], ["Nb", 0.1548, 0.6558, 0.9232], ["O", 0.7429, 0.3477, 0.461], ["O", 0.9187, 0.9213, 0.6061], ["O", 0.8182, 0.1195, 0.6049], ["N", 0.6157, 0.1359, 0.98], ["O", 0.1685, 0.0999, 0.5278], ["Nb", 0.4088, 0.1041, 0.5895], ["N", 0.5716, 0.9899, 0.7567], ["Ba", 0.5424, 0.7591, 0.647], ["Nb", 0.786, 0.9866, 0.9055], ["Nb", 0.6602, 0.4721, 0.6835], ["Nb", 0.9419, 0.5831, 0.7565], ["Ba", 0.5515, 0.185, 0.7246], ["O", 0.9084, 0.0652, 0.6659], ["N", 0.8088, 0.491, 0.6668], ["O", 0.5051, 0.2402, 0.886], ["O", 0.3591, 0.2218, 0.7549], ["O", 0.6389, 0.1453, 0.4466], ["O", 0.2805, 0.0701, 0.6092], ["Nb", 0.4187, 0.554, 0.7761], ["N", 0.7046, 0.1131, 0.9073], ["O", 0.3879, 0.5853, 0.5122], ["O", 0.1983, 0.1792, 0.9833], ["Nb", 0.3755, 0.5453, 0.6803], ["N", 0.6672, 0.5287, 0.8736], ["O", 0.6883, 0.0514, 0.7008], ["N", 0.3722, 0.2635, 0.6814], ["Nb", 0.0127, 0.6333, 0.8465], ["N", 0.0366, 0.8966, 0.6719], ["Nb", 0.4664, 0.8954, 0.7439], ["N", 0.1121, 0.6457, 0.4481], ["Nb", 0.801, 0.5565, 0.8943], ["Nb", 0.3885, 0.1636, 0.8734], ["O", 0.3306, 0.6173, 0.8056], ["Ba", 0.4789, 0.2297, 0.4862], ["O", 0.0697, 0.449, 0.6341], ["O", 0.0706, 0.761, 0.8328], ["O", 0.2308, 0.8301, 0.6129], ["Ba", 0.688, 0.4292, 0.7965], ["O", 0.4186, 0.8413, 0.7865], ["Ba", 0.6811, 0.2497, 0.5831], ["O", 0.6082, 0.3875, 0.6462], ["O", 0.3495, 0.4146, 0.76], ["O", 0.8984, 0.7443, 0.9659], ["O", 0.3729, 0.6015, 0.7312], ["N", 0.7192, 0.9314, 0.6396], ["O", 0.9931, 0.7155, 0.7457], ["O", 0.5514, 0.2485, 0.7889], ["O", 0.4608, 0.8293, 0.9569], ["O", 0.5927, 0.3645, 0.5263], ["O", 0.2369, 0.634, 0.5755], ["O", 0.2492, 0.3931, 0.9525], ["Nb", 0.7561, 0.7553, 0.9521], ["N", 0.1082, 0.6161, 0.971], ["Nb", 0.6476, 0.6922, 0.7378], ["Nb", 0.9275, 0.4204, 0.639], ["Nb", 0.7237, 0.9604, 0.743], ["O", 0.2955, 0.6196, 0.9185], ["N", 0.6509, 0.3237, 0.9293], ["Nb", 0.3068, 0.7621, 0.5774], ["Ba", 0.2746, 0.4392, 0.8809], ["N", 0.4287, 0.2535, 0.5997], ["O", 0.8791, 0.3223, 0.6071], ["O", 0.7071, 0.0742, 0.5451], ["O", 0.0026, 0.5523, 0.8001], ["Ba", 0.2049, 0.7678, 0.7796], ["O", 0.2799, 0.9831, 0.9582], ["Nb", 0.7246, 0.3975, 0.5072], ["Nb", 0.2866, 0.3212, 0.7194], ["O", 0.8714, 0.7604, 0.6586], ["O", 0.9979, 0.4804, 0.7251], ["O", 0.3454, 0.7634, 0.4608], ["Nb", 0.4196, 0.3046, 0.7945], ["Nb", 0.8063, 0.9904, 0.5696], ["Ba", 0.1042, 0.9754, 0.5749], ["O", 0.7843, 0.5667, 0.946], ["Nb", 0.9988, 0.8613, 0.7211], ["O", 0.6919, 0.6459, 0.6142], ["O", 0.5675, 0.6109, 0.7731], ["O", 0.6344, 0.707, 0.9766], ["O", 0.0862, 0.934, 0.7513], ["Ba", 0.1899, 0.5439, 0.5166], ["O", 0.6542, 0.393, 0.7228], ["Ba", 0.8613, 0.2615, 0.9179], ["Nb", 0.1554, 0.2275, 0.5055], ["O", 0.7369, 0.5363, 0.5238], ["Nb", 0.2885, 0.2515, 0.9536], ["N", 0.0921, 0.8037, 0.6854], ["O", 0.4128, 0.0882, 0.5415], ["Ba", 0.242, 0.9524, 0.6688], ["Nb", 0.9265, 0.1785, 0.6347], ["Nb", 0.3922, 0.9409, 0.9323], ["Nb", 0.0078, 0.3262, 0.7192], ["Ba", 0.8473, 0.6953, 0.5422], ["O", 0.7247, 0.7293, 0.9055], ["Ba", 0.1995, 0.3054, 0.6068], ["O", 0.4687, 0.0634, 0.9182], ["O", 0.5503, 0.7334, 0.5073], ["O", 0.8716, 0.4344, 0.8874], ["O", 0.5287, 0.7693, 0.7193], ["N", 0.748, 0.9103, 0.9506], ["O", 0.4456, 0.04, 0.8431], ["O", 0.2625, 0.2171, 0.4701], ["Nb", 0.3934, 0.899, 0.8422], ["Nb", 0.6019, 0.3911, 0.8861], ["Ba", 0.2856, 0.971, 0.483], ["O", 0.8669, 0.959, 0.4406], ["O", 0.6672, 0.313, 0.8494], ["Nb", 0.4508, 0.6717, 0.4792], ["O", 0.7462, 0.9373, 0.8613], ["Nb", 0.47, 0.3032, 0.6447], ["O", 0.1225, 0.7934, 0.9188], ["O", 0.4024, 0.3818, 0.441], ["N", 0.3426, 0.2456, 0.8329], ["Ba", 0.1155, 0.6573, 0.6354], ["N", 0.0951, 0.574, 0.8836], ["O", 0.2615, 0.4538, 0.6949], ["N", 0.8921, 0.7409, 0.4734], ["O", 0.8514, 0.9112, 0.7123], ["N", 0.3327, 0.8962, 0.8892], ["O", 0.9169, 0.0051, 0.5395], ["O", 0.0523, 0.7107, 0.5244], ["O", 0.4318, 0.2455, 0.9664], ["O", 0.7978, 0.586, 0.7596], ["O", 0.8053, 0.3077, 0.5326], ["O", 0.5278, 0.553, 0.6861], ["N", 0.873, 0.6521, 0.86], ["Ba", 0.5566, 0.9258, 0.5327], ["O", 0.3421, 0.9646, 0.7302], ["O", 0.4772, 0.4421, 0.8081], ["O", 0.4521, 0.7479, 0.5855], ["Ba", 0.8483, 0.1319, 0.4889], ["O", 0.2543, 0.9221, 0.821], ["O", 0.0532, 0.1569, 0.6144], ["Ba", 0.5524, 0.5734, 0.5573], ["O", 0.5081, 0.949, 0.6772], ["O", 0.9215, 0.0361, 0.9029], ["N", 0.2793, 0.2024, 0.9053], ["Ba", 0.4998, 0.6568, 0.9075], ["O", 0.4679, 0.4533, 0.8916], ["O", 0.3321, 0.6592, 0.6568], ["N", 0.7117, 0.8044, 0.7584], ["O", 0.1803, 0.3397, 0.5377], ["O", 0.027, 0.2345, 0.4857], ["Ba", 0.6514, 0.1075, 0.8309], ["O", 0.5751, 0.1817, 0.6536], ["O", 0.4035, 0.4444, 0.6417], ["O", 0.4801, 0.0126, 0.472], ["N", 0.1498, 0.2657, 0.7236], ["O", 0.5256, 0.0258, 0.6064], ["Ba", 0.1085, 0.9288, 0.8759], ["O", 0.7424, 0.8631, 0.5593]]}, "definitions": "The barrier for holes is the channel's valence edge less the insulator's, and that for electrons is the insulator's conduction edge less the channel's. By our own rule, the glass's valence edge passes over one filled level for every 20 anions, which in oxides usually puts it 0.2 to 0.7 eV under the highest, and with nitrogen can put it further. Its conduction edge passes over up to as many empty levels that are spread over fewer than ten atoms.", "notes_on_the_results": {"caveats": ["The channel has next to no gap in this calculation, and any that the real one has would lower the barrier for electrons."]}, "run_times": ["r²SCAN and HSE06 on the channel's crystal in our DFT code (8 atoms): 296 s on 16 vCPUs (Intel Xeon).", "melt, quench and vibrations of the glass with PET-MAD, 6 runs (96 atoms): 869 to 2,609 s each on 4 vCPUs (AMD EPYC, Intel Xeon).", "r²SCAN relaxation of the glass in our DFT code, 6 runs (96 atoms): 337 to 825 s each on 16 vCPUs (AMD EPYC, Intel Xeon).", "levels of the glass in our DFT code, once with HSE06 and twice with dielectric-dependent PBE0, 6 runs (96 atoms): 291 to 549 s each on 16 vCPUs (AMD EPYC).", "melt and quench of the insulator on the channel with PET-MAD, 10 runs (257 atoms): 1,080 to 1,314 s each on 16 vCPUs (AMD EPYC).", "r²SCAN relaxation of the stack in our DFT code, 10 runs (257 atoms): 516 to 877 s each on 16 vCPUs (AMD EPYC, Intel Xeon)."]}